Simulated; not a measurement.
{"formula": "La2Au3InGa4", "space_group": "P-4m2", "property": "Mössbauer parameters", "of": {"nucleus": "197Au"}, "method": {"name": "r²SCAN", "program": "dft", "known_error": "Those of linear gold(I) were 11 to 38% too small, and those of square-planar gold(III) up to 1.9 mm/s off, most of all where the measured one is near zero."}, "notes": ["Spin–orbit coupling is left out, which can move the gradients at and beside Au and In. In our tests it moved some heavy elements' by next to nothing, and Bi's in Bi₂Se₃ by over half.", "The line was fitted to shifts from −1.47 to +2.45 mm/s, so one outside that range may be further off."], "caution": "Some of these results are doubtful; see the notes after them.", "structure": {"cell": {"a": 4.42, "c": 10.909}, "sites": [["La", "2g", 0, 0.5, 0.2587], ["Au", "1a", 0, 0, 0], ["Au", "2g", 0, 0.5, 0.625], ["In", "1b", 0.5, 0.5, 0], ["Ga", "1c", 0.5, 0.5, 0.5], ["Ga", "1d", 0, 0, 0.5], ["Ga", "2g", 0, 0.5, 0.8548]], "relaxed_in": "r²SCAN", "starting_structure": "a calculated one from the Alexandria database"}, "values": {"sites": {"Au1": {"isomer_shift_mm_per_s": null, "quadrupole_splitting_mm_per_s": -1.44, "Vzz_1e21_V_per_m2": -13.5, "asymmetry": 0, "Vzz_axis": "along c"}, "Au2": {"isomer_shift_mm_per_s": null, "quadrupole_splitting_mm_per_s": 0.06, "Vzz_1e21_V_per_m2": 0.54, "asymmetry": 0.1, "Vzz_axis": "along c (towards a neighbouring Ga)"}}}, "ground_state": {"method": "r²SCAN", "program": "dft", "energy_above_hull_meV_per_atom": 3, "magnetic_order": "none"}, "notes_on_the_results": {"notes": ["The parameters are for atoms at rest. Velocities are for the γ ray of 77.3 keV. The splitting has the sign of eQVzz, for the ground level's tabulated quadrupole moment Q of +547 mb (Stone, IAEA, INDC(NDS)-0833, 2021). A site's number counts its element's sites in the structure's order.", "At Au1 the isomer shift comes out as +2.71 mm/s.", "At Au2 the isomer shift comes out as +4.41 mm/s.", "At Au2, a coarser mesh of k-points changes the quadrupole splitting by 0.01 mm/s.", "By Löwdin's projections in the DFT code, Au1's d orbitals hold 9.59 electrons, and dxy + dx²−y² − (dxz + dyz)/2 − dz² is +0.02, with z along the axis of Vzz; Au2's d orbitals hold 9.51 electrons, and dxy + dx²−y² − (dxz + dyz)/2 − dz² is −0.01, with z along the axis of Vzz. These counts move charge from anions to cations, so they compare only between sites with like neighbours, and to about 0.03 electron. A positive imbalance makes Vzz more positive, but uneven p orbitals, which aren't counted, often outweigh it.", "The isomer shift is against a source in Pt, from the density at the nucleus by a straight line that is fitted to the measured shifts of 12 sites. It misses those by nearly a fifth of their range, so the shift isn't given as a value."]}, "run_times": {"this_property": ["r²SCAN single point with electric field gradients (10 atoms, 1,960 k-points): 84 s on 4 vCPUs (Intel Xeon).", "r²SCAN single point with electric field gradients on a coarser k-mesh as a check (10 atoms, 800 k-points): 1.9 min on 4 vCPUs (Intel Xeon).", "r²SCAN single point (10 atoms, 384 k-points): 43 s on 4 vCPUs (AMD EPYC).", "Together these used 16 vCPU-minutes."]}}